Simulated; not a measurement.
{"material": "amorphous SiO₂/largely crystalline HfO₂ with an oxide layer of 50% Be and 50% Zr", "family": "dipole layers between amorphous silica and largely crystalline hafnia", "design": {"dopant": "Zr", "codopant": "Be", "share": 50}, "added_cations_1e14_per_cm2": {"Be": 3.63, "Zr": 3.63}, "method": "Learned potentials made this structure. NEP89 quenched the two films, and PET-MAD relaxed them, and then, with every mass set to 25 u, melted the middle of the stack at 5000 K, held it at 3200 K for 4.5 ps, cooled it to 1400 K in 9 ps and then to 100 K, and relaxed it. r²SCAN at 500 eV (PAW, Γ point, dipole correction) then relaxed it for up to 12 steps, towards 0.12 eV/Å. Atoms tagged 0 stayed where the potentials put them, and those tagged 2 moved as one body. The undoped stacks' and crystalline oxides' values were calculated beforehand in the DFT code, with the same PAW files. A threshold shift is the vacuum step of a blank, which is the same stack with a layer of HfO₂, less this stack's.", "check_against_measurements": "This method missed its check: for six elements, differences between mean shifts were 0.32 V off, where 0.25 was allowed and predicting no change gives 0.44. That supports a large change's direction, and not its size. The other quantities are unchecked. No measured shift was compared for Be. No measured shift was compared for Zr.", "limits": "There is no silicon channel, gate metal or fixed charge, and the layer was put at the interface by hand. The potentials have no explicit long-range electrostatics. PET-MAD's energies favour large dipoles more than r²SCAN's do, so it probably exaggerates differences between layers. The slab's free faces can set its gap. The melt's height is fixed by an assumed volume for each oxide, which the added thickness mostly repeats.", "note": "This is one small glass. Its step scatters from glass to glass by 0.6 to 1.2 V, depending on the layer, so only the mean of many is a prediction. A state's shares are as the DFT code divides it among the atoms, and another division would give other shares.", "zero_of_the_shifts": "The blank only adds HfO₂ to HfO₂, which should shift nothing, yet its vacuum step lies 0.26 ± 0.05 V from that of the stack with no layer, for an unknown cause. So the zero of these shifts is unsure by about that much, and those from the blank were mostly more negative than the measured ones.", "threshold_shift_of_all_cells_V": {"mean": 0.034, "standard_error": 0.067, "cells": 128, "mean_from_the_stack_with_no_layer": 0.299}, "r2SCAN": {"vacuum_step_hafnia_less_silica_eV": -0.945, "slab_gap_eV": 4.129, "highest_filled_state_shares": {"O": 0.95, "Si": 0.01, "Hf": 0.02, "Be": 0.01, "Zr": 0.01}, "lowest_empty_state_shares": {"O": 0.41, "Si": 0.0, "Hf": 0.44, "Be": 0.01, "Zr": 0.14}, "threshold_shift_V": 0.491, "largest_force_left_eV_per_angstrom": 0.075, "dopants": {"Be": {"effective_coordination_number": 3.17, "oxygen_bond_angstrom": 1.57, "share_of_its_oxygens_on_Si": 0.55, "share_of_its_oxygens_on_Hf": 0.55}, "Zr": {"effective_coordination_number": 5.09, "oxygen_bond_angstrom": 2.09, "share_of_its_oxygens_on_Si": 0.37, "share_of_its_oxygens_on_Hf": 0.68}}, "Si_O_Si_bridges": 40, "oxygens_on_one_Si": 16, "O_O_bonds": 0}, "structure_from_the_learned_potentials": {"cell_angstrom": [10.5, 10.5, 29.0], "elements": "O O Si Si Si O O O Si O O Si O O Si O Si O Si Si O O O O O Si O Si O O O O Si O Si Si O O Si O O O O Si O O O O O O Si O O Si O O O O O O Si O Si O Si Si O O O Si Si O O O O O O O Hf O O Hf O Hf O Hf Hf O Hf O Hf Hf O O Hf O O O Hf O O O O O O Hf O O Hf O O Hf O O Hf O Hf O Hf O Hf Hf Hf O Hf O Hf O O O Hf O O O O O O O O O Hf O O Hf Be O O O O O O Be O O O Zr Be O Zr O Be O Zr Zr", "tags": "11100011100110011011101000011110000000100010011110101111001111101011100022111121112122111221121122212221122111211111211112212211121212112211111211111111111111111111", "positions_angstrom": [[5.603, 9.144, 11.034], [6.363, 3.519, 15.392], [2.106, 5.828, 13.607], [5.177, 0.056, 7.077], [10.236, 8.836, 7.463], [8.065, 0.122, 8.776], [6.049, 4.794, 13.393], [3.739, 0.434, 10.5], [7.236, 4.663, 14.535], [1.141, 4.42, 7.857], [4.697, 5.555, 5.897], [0.85, 3.26, 13.955], [8.338, 8.736, 10.818], [2.021, 5.082, 5.492], [1.091, 3.98, 6.29], [1.886, 6.504, 12.162], [0.653, 9.326, 12.846], [6.965, 6.523, 7.04], [8.993, 9.906, 9.903], [4.616, 4.216, 9.529], [1.183, 6.509, 9.584], [5.476, 10.496, 8.64], [7.987, 6.692, 9.408], [4.266, 1.364, 6.678], [8.49, 2.088, 7.048], [3.159, 6.142, 6.022], [2.283, 10.496, 5.707], [5.312, 0.035, 10.246], [0.184, 2.85, 15.389], [1.662, 2.055, 10.606], [4.944, 7.034, 12.361], [9.384, 10.019, 6.667], [2.674, 8.983, 6.22], [4.204, 9.258, 6.798], [2.622, 1.268, 6.69], [8.585, 3.684, 6.704], [8.774, 4.814, 7.884], [2.877, 6.382, 7.61], [2.866, 1.574, 9.68], [6.706, 0.15, 6.471], [2.934, 7.616, 5.338], [1.292, 8.655, 7.052], [10.498, 2.662, 12.703], [8.154, 0.487, 7.198], [1.854, 2.555, 6.112], [9.161, 0.629, 11.0], [3.175, 4.926, 9.677], [1.17, 0.404, 12.631], [5.41, 4.725, 10.864], [9.471, 7.399, 7.27], [5.856, 5.736, 12.041], [7.084, 4.106, 6.113], [6.759, 8.572, 13.542], [7.77, 1.381, 11.645], [6.412, 1.091, 10.815], [4.354, 9.575, 13.263], [10.009, 3.853, 5.857], [5.543, 4.683, 8.26], [0.878, 8.664, 11.365], [9.827, 6.574, 11.373], [8.39, 7.116, 10.884], [7.35, 6.364, 11.856], [0.856, 7.056, 11.072], [2.164, 1.002, 8.25], [5.435, 8.598, 12.577], [2.068, 5.464, 8.673], [7.783, 6.101, 14.992], [4.104, 2.667, 9.398], [2.315, 2.579, 14.263], [8.352, 6.4, 7.903], [6.032, 5.204, 6.787], [10.206, 9.215, 9.044], [9.354, 3.335, 22.017], [1.849, 10.196, 21.398], [4.679, 1.617, 20.095], [10.189, 4.952, 19.928], [4.105, 5.03, 16.089], [0.401, 1.82, 17.968], [3.291, 8.596, 21.847], [10.4, 8.508, 19.512], [7.673, 6.907, 18.425], [8.694, 1.696, 17.973], [9.933, 8.68, 23.662], [5.77, 3.628, 20.573], [1.879, 1.601, 23.323], [3.06, 1.559, 21.66], [4.931, 1.707, 18.026], [5.021, 5.729, 20.741], [8.336, 8.054, 14.651], [4.108, 3.378, 21.813], [8.666, 1.417, 21.812], [0.46, 0.057, 19.532], [3.778, 2.38, 16.504], [6.79, 4.752, 22.557], [5.875, 0.067, 20.794], [5.813, 0.476, 16.41], [9.745, 7.03, 21.776], [7.192, 7.742, 23.588], [5.916, 6.616, 22.636], [1.689, 9.79, 18.1], [9.86, 10.171, 21.522], [1.484, 3.552, 21.523], [1.96, 8.647, 23.477], [7.582, 4.525, 19.992], [2.127, 0.275, 15.664], [0.606, 6.922, 23.237], [1.703, 6.811, 21.538], [6.524, 9.244, 19.275], [6.056, 7.291, 19.659], [2.216, 6.936, 17.696], [1.872, 5.027, 23.546], [4.269, 3.658, 14.712], [4.876, 3.805, 18.71], [2.933, 8.302, 19.887], [8.756, 5.199, 18.477], [9.582, 1.77, 19.981], [8.699, 5.239, 21.778], [6.84, 1.796, 18.579], [1.069, 3.4, 19.451], [1.808, 9.011, 13.942], [1.16, 6.921, 19.407], [3.003, 5.172, 21.838], [0.491, 3.384, 23.217], [4.941, 7.063, 18.039], [8.362, 8.539, 22.183], [9.875, 1.419, 23.505], [1.757, 2.081, 16.51], [10.07, 8.346, 16.036], [6.808, 2.002, 21.295], [7.359, 10.332, 22.181], [3.615, 5.354, 17.902], [9.896, 5.21, 23.558], [1.98, 3.843, 17.701], [5.376, 8.387, 21.4], [7.454, 6.956, 21.162], [4.295, 10.223, 18.401], [3.921, 6.763, 22.898], [4.287, 0.02, 22.085], [2.426, 5.135, 19.773], [8.402, 1.618, 15.95], [9.098, 8.331, 17.78], [1.982, 1.645, 19.911], [3.876, 8.686, 16.022], [0.667, 10.269, 23.111], [0.723, 1.602, 11.693], [8.557, 3.731, 14.209], [9.224, 10.296, 18.252], [7.454, 8.684, 16.365], [9.703, 8.906, 13.41], [7.57, 0.87, 13.185], [4.763, 1.721, 14.022], [3.004, 9.419, 18.774], [8.905, 3.716, 17.184], [8.084, 2.946, 11.673], [0.808, 4.831, 13.77], [1.872, 8.379, 15.998], [9.032, 3.248, 12.768], [10.154, 6.534, 17.971], [2.988, 0.361, 13.863], [2.035, 6.719, 14.932], [9.132, 3.036, 15.68], [3.393, 4.876, 13.445], [5.442, 9.026, 17.069], [6.652, 1.435, 14.842]]}, "structure_after_r2SCAN": {"cell_angstrom": [10.5, 10.5, 29.0], "elements": "O O Si Si Si O O O Si O O Si O O Si O Si O Si Si O O O O O Si O Si O O O O Si O Si Si O O Si O O O O Si O O O O O O Si O O Si O O O O O O Si O Si O Si Si O O O Si Si O O O O O O O Hf O O Hf O Hf O Hf Hf O Hf O Hf Hf O O Hf O O O Hf O O O O O O Hf O O Hf O O Hf O O Hf O Hf O Hf O Hf Hf Hf O Hf O Hf O O O Hf O O O O O O O O O Hf O O Hf Be O O O O O O Be O O O Zr Be O Zr O Be O Zr Zr", "tags": "11100011100110011011101000011110000000100010011110101111001111101011100022111121112122111221121122212221122111211111211112212211121212112211111211111111111111111111", "positions_angstrom": [[5.601, 9.11, 11.012], [6.384, 3.39, 15.317], [2.17, 5.735, 13.55], [5.177, 0.056, 7.077], [10.236, 8.836, 7.463], [8.065, 0.122, 8.776], [6.08, 4.715, 13.346], [3.749, 0.432, 10.511], [7.258, 4.554, 14.488], [1.141, 4.42, 7.857], [4.697, 5.555, 5.897], [0.871, 3.188, 13.907], [8.344, 8.724, 10.815], [2.021, 5.082, 5.492], [1.091, 3.98, 6.29], [1.879, 6.394, 12.11], [0.614, 9.287, 12.816], [6.965, 6.523, 7.04], [8.99, 9.894, 9.894], [4.612, 4.194, 9.511], [1.162, 6.493, 9.559], [5.476, 10.496, 8.64], [7.975, 6.701, 9.399], [4.266, 1.364, 6.678], [8.49, 2.088, 7.048], [3.159, 6.142, 6.022], [2.283, 10.496, 5.707], [5.313, 0.011, 10.242], [0.191, 2.705, 15.305], [1.668, 2.038, 10.595], [4.938, 6.96, 12.305], [9.384, 10.019, 6.667], [2.674, 8.983, 6.22], [4.204, 9.258, 6.798], [2.622, 1.268, 6.69], [8.585, 3.684, 6.704], [8.774, 4.814, 7.884], [2.877, 6.382, 7.61], [2.872, 1.561, 9.675], [6.706, 0.15, 6.471], [2.934, 7.616, 5.338], [1.292, 8.655, 7.052], [10.522, 2.651, 12.63], [8.154, 0.487, 7.198], [1.854, 2.555, 6.112], [9.187, 0.624, 10.973], [3.177, 4.916, 9.668], [1.132, 0.355, 12.586], [5.424, 4.656, 10.845], [9.471, 7.399, 7.27], [5.869, 5.673, 12.009], [7.084, 4.106, 6.113], [6.733, 8.498, 13.518], [7.783, 1.355, 11.609], [6.42, 1.062, 10.794], [4.306, 9.449, 13.217], [10.009, 3.853, 5.857], [5.543, 4.683, 8.26], [0.879, 8.602, 11.355], [9.817, 6.534, 11.36], [8.39, 7.102, 10.875], [7.355, 6.326, 11.834], [0.849, 7.003, 11.06], [2.164, 1.002, 8.25], [5.424, 8.521, 12.539], [2.068, 5.464, 8.673], [7.791, 5.997, 14.953], [4.097, 2.651, 9.365], [2.334, 2.494, 14.196], [8.352, 6.4, 7.903], [6.032, 5.204, 6.787], [10.206, 9.215, 9.044], [9.382, 3.162, 21.921], [1.876, 10.023, 21.302], [4.714, 1.455, 20.01], [10.195, 4.768, 19.842], [4.104, 4.881, 15.998], [0.427, 1.654, 17.869], [3.319, 8.423, 21.751], [10.424, 8.343, 19.438], [7.697, 6.746, 18.329], [8.725, 1.533, 17.885], [9.961, 8.506, 23.566], [5.805, 3.451, 20.487], [1.907, 1.428, 23.227], [3.088, 1.386, 21.564], [4.959, 1.568, 17.945], [5.051, 5.561, 20.658], [8.338, 7.96, 14.598], [4.136, 3.205, 21.717], [8.693, 1.243, 21.716], [0.488, -0.116, 19.438], [3.81, 2.247, 16.428], [6.817, 4.579, 22.462], [5.899, -0.105, 20.71], [5.844, 0.337, 16.353], [9.773, 6.856, 21.68], [7.219, 7.569, 23.492], [5.944, 6.443, 22.54], [1.71, 9.582, 17.998], [9.887, 9.998, 21.426], [1.512, 3.378, 21.428], [1.988, 8.474, 23.381], [7.598, 4.365, 19.889], [2.19, 0.177, 15.605], [0.633, 6.749, 23.141], [1.73, 6.638, 21.442], [6.545, 9.076, 19.178], [6.08, 7.116, 19.572], [2.246, 6.775, 17.608], [1.899, 4.853, 23.45], [4.295, 3.539, 14.617], [4.892, 3.651, 18.628], [2.973, 8.136, 19.794], [8.776, 5.041, 18.387], [9.618, 1.61, 19.887], [8.726, 5.066, 21.682], [6.873, 1.672, 18.502], [1.078, 3.23, 19.37], [1.755, 8.954, 13.913], [1.193, 6.758, 19.316], [3.03, 4.999, 21.742], [0.519, 3.211, 23.122], [4.976, 6.897, 17.948], [8.389, 8.366, 22.087], [9.903, 1.246, 23.409], [1.778, 1.977, 16.428], [10.088, 8.182, 15.957], [6.832, 1.827, 21.218], [7.386, 10.159, 22.085], [3.636, 5.206, 17.816], [9.923, 5.037, 23.462], [1.986, 3.7, 17.615], [5.403, 8.214, 21.304], [7.483, 6.79, 21.067], [4.305, 10.078, 18.328], [3.949, 6.589, 22.802], [4.314, -0.153, 21.989], [2.444, 4.972, 19.679], [8.422, 1.479, 15.862], [9.131, 8.165, 17.704], [2.014, 1.477, 19.807], [3.903, 8.571, 15.989], [0.695, 10.096, 23.015], [0.709, 1.558, 11.65], [8.589, 3.646, 14.159], [9.261, 10.138, 18.16], [7.487, 8.571, 16.301], [9.657, 8.884, 13.36], [7.596, 0.799, 13.126], [4.779, 1.594, 13.952], [3.036, 9.241, 18.678], [8.935, 3.561, 17.101], [8.085, 2.92, 11.642], [0.864, 4.766, 13.815], [1.904, 8.284, 15.942], [9.062, 3.218, 12.71], [10.182, 6.369, 17.896], [2.987, 0.279, 13.784], [2.17, 6.66, 14.843], [9.148, 2.897, 15.607], [3.435, 4.762, 13.334], [5.477, 8.886, 17.012], [6.663, 1.295, 14.785]]}, "run_times": ["melt and quench of 2 cells with the learned potential PET-MAD, 64 runs (164 atoms): 2,131 to 5,766 s each on 4 vCPUs (AMD EPYC, Intel Xeon).", "r²SCAN relaxation, 128 runs (164 atoms): 101 to 643 s each on 16 vCPUs (AMD EPYC, Intel Xeon).", "HSE06 single point, 4 runs (164 atoms): 531 to 794 s each on 16 vCPUs (AMD EPYC, Intel Xeon)."]}